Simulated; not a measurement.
{"formula": "Ba2Au6SiBi", "space_group": "R-3m", "property": "Bader charges", "method": {"name": "r²SCAN, with Bader's analysis of the density", "program": "our DFT code", "known_error": "In our tests on over 100 crystals, our DFT code's and VASP's mean charges of an element differed by 0.01 e in the median, and by about 0.3 e at most, in perchlorates, where our DFT code's match a calculation with all the electrons."}, "notes": ["Sites are numbered by element in the order of the structure's list, and are given only where an element's atoms differ by 0.05 e or more.", "A Bader charge is not an oxidation state: in a salt it's usually smaller, and in an alloy it also counts how the atoms share the space.", "Our own script averages the atoms' charges, and gives any maximum of the density on a bond between two like atoms of a non-metal or metalloid to those atoms.", "Electrons between the atoms, as in an electride, count as an atom's unless the density has a maximum there.", "The values leave out spin–orbit coupling."], "values": {"mean_charges_e": {"Ba": 1.4, "Au": -0.66, "Si": 1.15, "Bi": -0.02}, "charges_of_unlike_sites_e": {"Si1": 1.27, "Si2": 1.03}, "mean_basin_volumes_Å3": {"Ba": 28.5, "Au": 25.9, "Si": 10.8, "Bi": 31.9}}, "structure": {"cell": {"a": 6.685, "c": 39.557}, "sites": [["Ba", "6c", 0, 0, 0.1119], ["Ba", "6c", 0, 0, 0.2777], ["Au", "18h", 0.1374, 0.8626, 0.1918], ["Au", "18h", 0.1412, 0.8588, 0.642], ["Si", "3a", 0, 0, 0], ["Si", "3b", 0, 0, 0.5], ["Bi", "6c", 0, 0, 0.4215]], "relaxed_in": "r²SCAN", "starting_structure": "a calculated one from the Alexandria database"}, "ground_state": {"method": "r²SCAN", "program": "our DFT code", "energy_above_hull_meV_per_atom": 43, "magnetic_order": "none"}, "run_times": {"this_property": ["Our DFT code, r²SCAN single point with Bader charges (20 atoms, 242 k-points): 34 s on 16 vCPUs (Intel Xeon)."]}}